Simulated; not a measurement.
{"formula": "Sr3GaAlGe2", "space_group": "Imm2", "property": "optical response and colour of a metal", "method": {"name": "r²SCAN", "program": "dft", "known_error": "In our tests on 21 metals, its reflectance near 633 nm missed the measured one by 4 percentage points in the median, but by 19 to 28 in copper, TiN and AuAl₂, and in an earlier test by 38 in VN."}, "notes": ["The spectrum is that of independent particles, without local fields or spin–orbit coupling. The free electrons' damping isn't calculated, but taken as 0.1 eV. The transitions between bands are smeared by 0.1 eV, and their lifetimes, which would smooth peaks and dips, are left out.", "A reflectance is a flat surface's at normal incidence, and the colour is that of its mirror reflection in daylight. They and ε are means over polarisations. The film is free-standing and has that mean ε, and the sunlight is AM1.5G. The sphere is far smaller than the wavelength, and a value for a range is a mean over photon energy.", "The lowest plasmon is taken as the first energy at which ε₁ rises through zero with an ε₂ under 2, or under 5 if that zero is sharp. The strongest peak of energy loss can lie far higher."], "structure": {"cell": {"a": 4.222, "b": 4.835, "c": 19.098}, "sites": [["Sr", "2a", 0, 0, 0], ["Sr", "2a", 0, 0, 0.3667], ["Sr", "2b", 0, 0.5, 0.6798], ["Ga", "2b", 0, 0.5, 0.1176], ["Al", "2b", 0, 0.5, 0.2474], ["Ge", "2a", 0, 0, 0.5421], ["Ge", "2a", 0, 0, 0.8218]], "relaxed_in": "r²SCAN", "starting_structure": "a calculated one from the Open Quantum Materials Database"}, "values": {"unscreened_plasma_energy_of_free_electrons_eV": 2.37, "least_unscreened_plasma_energy_over_polarisations_eV": 0.83, "polarisation_of_plasmon_and_onset": "along a", "lowest_plasmon_eV": 0.69, "interband_onset_eV": 0.72, "width_of_clear_window_above_plasmon_eV": 0.03, "reflectance_percent": {"450 nm": 46, "550 nm": 44, "633 nm": 42, "650 nm": 42}, "permittivity_at_633_nm": {"ε1": 11, "ε2": 14}, "interband_ε2": {"0.5 eV": 4.2, "0.75 eV": 3.9, "1 eV": 9.2, "1.25 eV": 10, "1.5 eV": 9.2, "2 eV": 14, "3 eV": 12, "5 eV": 6.0}, "colour_CIELAB": {"L*": 72, "a*": -1, "b*": -3, "C*": 3}, "sunlight_absorbed_by_an_opaque_piece_percent": 58, "daylight_through_a_10_nm_film_percent": 28, "width_of_hyperbolic_range_eV": 0.47, "absorption_of_a_small_sphere_in_water_um2_per_um3": {"400 to 700 nm": 12, "700 to 1350 nm": 3.9}, "mean_interband_ε2_from_800_to_2500_nm": 7.5}, "ground_state": {"method": "r²SCAN", "program": "dft", "energy_above_hull_meV_per_atom": 0, "magnetic_order": "none"}, "notes_on_the_results": {"notes": ["The free electrons' plasma energy is 2.37 eV (3.0 along a, 2.7 along b and 0.8 along c). The plasmon is given for light polarised along a, where the crystal conducts best. With the transitions between bands, the lowest plasmon lies at 0.69 eV, where that polarisation's ε₁ rises through zero and ε₂, with the free electrons' part, is 3.6. With such a loss a zero counts only if its width is under a fifth of its energy, and this one's width is 0.12 eV, which depends on the assumed damping. By axis, the lowest plasmons are: 0.69 eV along a, none under 8 eV (a zero at 0.92 eV is too damped) along b and none under 8 eV (a zero at 0.14 eV is too damped) along c.", "Up to 8 eV, the mean ε₂ of the transitions between bands has a local peak of 17 at 2.4 eV. For light polarised along a, the ε₂ of the transitions between bands first reaches 1 at 0.72 eV. It stays under 1 from the plasmon up to 0.72 eV, which is a clear window of 0.03 eV, less than the transitions are smeared by.", "At 633 nm, by axis, ε is 11 + 17i along a, 10 + 7.9i along b and 11 + 17i along c. Depending on the polarisation, it reflects 46% along a, 34% along b and 46% along c, a contrast of 12 points.", "Between 0.5 and 5 eV, a small sphere of it in water absorbs with its most prominent peak at 0.82 eV, where its cross-section for each volume is 8.3 μm² per μm³ and ε is −2.9 + 3.9i for the polarisation that absorbs most. By 5 eV that cross-section has risen further, to 89. The sphere's plasmon needs ε₁ near −3.5 and a small ε₂.", "From 0.3 eV, the lowest energy that is looked at, to 0.77 eV the crystal is hyperbolic: ε₁ is negative for one polarisation and positive for another, and in both larger in size than ε₂. The loss matters least at 0.39 eV, where ε is −38 + 14i along a, −29 + 26i along b and 20 + 1.7i along c. Its upper end is set by the negative ε₁, and just beyond it ε is −4.3 + 4.5i along b."]}, "run_times": {"this_property": ["r²SCAN single point with independent-particle optics (7 atoms, 320 k-points, 160-point k-mesh for the optics, 107 bands, k·p interpolation between the k-points): 80 s on 4 vCPUs (AMD EPYC)."]}}